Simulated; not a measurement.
{"formula": "CaN2Cl2", "space_group": "C2/m", "property": "effective masses", "method": {"name": "r²SCAN+rVV10 without spin–orbit coupling or phonons, as the bare bands' conductivity masses, averaged over each edge's carriers at 300 K", "program": "The DFT code and BoltzTraP2 26.3.1", "known_error": "We have no test on bands as narrow as its holes', whose masses depend strongly on the functional, and whose real carriers often hop as small polarons, while in our tests the electrons' masses of 12 semiconductors were 8% off HSE06's."}, "notes": ["The layers lie in the ab plane.", "A carrier's mass is the harmonic mean over directions.", "The distance to the next band is the least at one k-point, among the states within 0.1 eV of the edge.", "Coordinates of k are in the reciprocal axes of the conventional cell.", "The remaining notes are on the crystal's structure and ground state.", "The gap in r²SCAN+rVV10 is typically 20 to 30% too narrow, by our tests."], "values": {"electron_mass_mₑ": 2.0, "electron_masses_by_direction_mₑ": {"at 2° from a": 1.2, "along b": 2.1, "at 2° from the normal to the ab plane": 6.1}, "electron_mass_within_layers_mₑ": 1.5, "electron_density_of_states_mass_mₑ": 3.6, "effective_density_of_conduction_states_at_300_K_per_cm3": 1.7e+20, "conduction_bottom_at": "zone-boundary point k = (0.5, 0.5, 0)", "distance_to_the_next_conduction_band_eV": 0.2, "hole_mass_mₑ": 6.7, "hole_masses_by_direction_mₑ": {"at 3° from a": 4.5, "along b": 5.1, "at 3° from the normal to the ab plane": 31}, "hole_mass_within_layers_mₑ": 4.8, "hole_density_of_states_mass_mₑ": 14, "effective_density_of_valence_states_at_300_K_per_cm3": 1.4e+21, "valence_top_at": "near k = (0.34, 0, −0.27)", "distance_to_the_next_valence_band_eV": 0.07}, "structure": {"cell": {"a": 7.052, "b": 4.072, "c": 8.972, "beta": 99.62}, "sites": [["Ca", "2a", 0, 0, 0], ["N", "4i", 0.0537, 0, 0.4626], ["Cl", "4i", 0.3669, 0, 0.1586]], "relaxed_in": "r²SCAN+rVV10", "starting_structure": "a calculated one from the Alexandria database"}, "ground_state": {"method": "r²SCAN+rVV10", "program": "dft", "energy_above_hull_meV_per_atom": 24, "magnetic_order": "none"}, "run_times": {"this_property": ["r²SCAN+rVV10 single point with band energies, 2 runs (5 atoms, 100 k-points): 6 s (bands at 1 k-point) and 12 s (bands at 116 k-points) on 4 vCPUs (Intel Xeon).", "r²SCAN+rVV10 single point with band energies, 4 runs (5 atoms, 100 k-points): from 5 s to 8 s (both of those: bands at 320 k-points) on 16 vCPUs (Intel Xeon), summing to 28 s.", "BoltzTraP2, band interpolation and Boltzmann transport (5 atoms, 5 bands, 633 irreducible k-points): 14 s on 4 vCPUs (AMD EPYC).", "Together these used 9.6 vCPU-minutes."]}}